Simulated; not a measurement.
{"formula": "GeSb2Te4", "space_group": "Pbam", "property": "relaxed structure and formation energy", "method": {"name": "r²SCAN+rVV10", "program": "dft", "known_error": "On crystals of molecules or chains in our tests, it missed measured formation enthalpies by 0.07 eV per atom and volumes by 3% on average. Its competing phases and elements may have used one too. Put on one zero, their energies agreed within 0.13 meV per atom in nine of ten, but about one magnetic run in fifty ended in another state."}, "notes": ["A learned potential took the relaxation's first steps, and DFT finished it. No distortion of lower symmetry was looked for, except any that an order of spins or orbitals brings, so the crystal may be unstable against one.", "The values with spin–orbit coupling rest on a further run, with no atom moved. All the others leave it out.", "The hull is built from a list of measured and predicted phases of these elements, in the same method. Most of those were relaxed by a learned potential and then loosely by DFT, which in a few left the potential's cell as it was.", "A label such as Te1 counts that element's sites, in the structure's order.", "The formation energy is relative to diamond Ge, rhombohedral Sb and trigonal Te.", "Without spin–orbit coupling, a narrow gap in r²SCAN+rVV10 of a compound of Sb, Te, Hg or Tl can be too wide as well as too narrow."], "caution": "Some of these results are doubtful; see the notes after them.", "structure": {"cell": {"a": 8.022, "b": 14.026, "c": 4.152}, "sites": [["Ge", "2a", 0, 0, 0], ["Sb", "4h", 0.1686, 0.3593, 0.5], ["Te", "4g", 0.1021, 0.8003, 0], ["Te", "4h", 0.2444, 0.0512, 0.5]], "relaxed_in": "r²SCAN+rVV10", "before_relaxation": {"source": "a calculated one from the Alexandria database", "space_group": "Pbam", "cell": {"a": 8.008, "b": 14.483, "c": 4.205}, "sites": [["Ge", "2a", 0, 0, 0], ["Sb", "4h", 0.1631, 0.3614, 0.5], ["Te", "4g", 0.1035, 0.8041, 0], ["Te", "4h", 0.247, 0.0494, 0.5]]}}, "values": {"formation_energy_eV_per_atom": -0.03, "energy_above_hull_meV_per_atom": 83, "cohesive_energy_eV_per_atom": 2.84, "band_gap_eV": 0.14, "gap_is_direct": false, "least_direct_gap_eV": 0.3, "density_g_per_cm3": 5.88, "volume_Å3_per_atom": 33.37, "magnetic_order": "none", "formation_energy_with_spin_orbit_eV_per_atom": -0.025, "band_gap_with_spin_orbit_eV": 0.17, "least_direct_gap_with_spin_orbit_eV": 0.32, "dimensions_of_bonding": 1, "is_polar": false, "nearest_neighbours_Å": {"Sb–Te": 2.78, "Ge–Te": 2.92}, "neighbours": {"Ge": "6 Te (2 at 2.92 and 4 at 2.94 Å) [GeTe₆ octahedron]", "Sb": "4 Te (1 at 2.78, 2 at 2.89 and 1 at 3.63 Å) [SbTe₃ trigonal pyramid; 2 more Te at 3.75 Å]", "Te1": "2 Sb at 2.89 Å and 1 Ge at 2.92 Å", "Te2": "2 Sb at 2.78 and 3.63 Å and 2 Ge at 2.94 Å"}, "shortest_distances_of_other_pairs_Å": {"Ge–Sb": 3.91}, "lowest_mixture_of_other_formulas": [{"formula": "GeSb6Te10", "space_group": "R-3m", "share_of_atoms": 0.607, "formation_energy_eV_per_atom": -0.123, "structure_is_by_analogy": true}, {"formula": "GeSbTe3", "space_group": "R-3", "share_of_atoms": 0.357, "formation_energy_eV_per_atom": -0.108, "structure_is_by_analogy": true}, {"formula": "Ge", "share_of_atoms": 0.036}], "energy_above_that_mixture_meV_per_atom": 83}, "measured": ["Measured on GeSb2Te4 (stable, layered, R-3m): density 6.467 g/cm³ (calculated from lattice parameters).", "Measured on GeSb2Te4 (layered tetradymite-like, R-3m): formation enthalpy -79.14 kJ/mol (298 K, silver-saturated, extrapolated from 455-505 K, EMF of galvanic cells).", "Measured on GeSb2Te4 (phase not stated): formation enthalpy -92 kJ/mol, or -0.136 eV/atom."], "notes_on_the_results": {"notes": ["With a gap as narrow as this crystal's, r²SCAN+rVV10 can put the wrong valley lowest, as it does in Ge.", "Through its 6 Te, Ge shares edges with 2 Ge and 4 Sb, and corners with 4 Sb. Through its 4 Te, Sb shares edges with 2 Ge and 1 Sb, and corners with 2 Ge and 2 Sb (Sb–Te–Sb 92°).", "The strongest bonds, judged by their lengths, form chains, and the shortest contact between those is Sb–Te at 3.63 Å.", "Another structure of this formula, one from Alexandria in space group R-3m, whose strongest bonds, judged by their lengths, form layers, lies 75 meV per atom below the crystal. That structure has a formation energy of −0.105 eV per atom and 30.9 Å³ per atom, and is listed with 7 atoms in its primitive cell. On its own mesh of k-points, that structure's gap is 0.6 eV in r²SCAN+rVV10 (a full calculation, which looks between those k-points, may find it up to 1 eV narrower, or closed).", "No moments survive from a start with parallel spins.", "The band gap is indirect, from a point near k = (0.5, 0.5, 0.15) to a point near k = (0, 0, 0.4). The least direct gap lies at a point near k = (0, 0, 0.39). Here k is in the reciprocal axes of the conventional cell.", "Spin–orbit coupling changes the gap by at most a third, and on average narrows the direct gaps by under a third of the least one, so the bands are taken not to be inverted by it."]}, "run_times": {"relaxation_and_ground_state": ["The learned potential PET-MAD, first guess at the structure, which DFT may not use (14 atoms): 13 s on 4 vCPUs (AMD EPYC).", "r²SCAN+rVV10 single point, 4 runs (14 atoms, 30 k-points): from 9 s (light settings) to 28 s (spin-polarised) on 4 vCPUs (AMD EPYC), summing to 68 s.", "r²SCAN+rVV10 relaxation, 2 runs (14 atoms): 11 s (84 k-points, 2 steps) and 18 s (36 k-points, 9 steps) on 16 vCPUs (AMD EPYC).", "r²SCAN+rVV10 single point with band energies, 2 runs (14 atoms, 60 k-points): 10 s (bands at 30 k-points) and 21 s (bands at 86 k-points) on 16 vCPUs.", "r²SCAN+rVV10+SOC single point with band energies, 2 runs (14 atoms, 30 k-points): 27 s (bands at 16 k-points) and 34 s (with a search for the band edges over many further k-points) on 16 vCPUs.", "Together these used 38 vCPU-minutes."]}}